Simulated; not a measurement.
{"formula": "BaWN3", "space_group": "P1", "property": "refractive index and optical absorption", "method": {"name": "r²SCAN by independent particles, moved to HSE06's gap, without excitons, local fields, phonons or spin–orbit coupling", "program": "dft", "known_error": "In our tests on 54 crystals with direct gaps over 1.2 eV, it missed the refractive index measured below the gap by 3% on average, while Abbe numbers were about a quarter too high, and absorption near the edge was often only half the measured."}, "notes": ["If p, d or f levels of W form a band edge, spin–orbit coupling mixes them, which can brighten a weak or forbidden transition, though not one that parity forbids, and can shrink the spread between polarisations.", "The onsets share the error of HSE06's gap. In our tests on 150 semiconductors to which it gave 1 to 4 eV, HSE06 missed the measured gap by 0.3 eV on average, and was up to about 1 eV too narrow in ionic ones.", "The remaining notes are on the crystal's structure and ground state.", "The gap in r²SCAN is typically 20 to 30% too narrow, by our tests."], "caution": "The crystal's structure or ground state is in some doubt; see the notes after the results.", "structure": {"cell": {"a": 3.722, "b": 6.61, "c": 6.881, "alpha": 111.93, "beta": 95.76, "gamma": 91.08}, "sites": [["Ba", "1a", 0, 0, 0], ["Ba", "1a", 0.0499, 0.5378, 0.4755], ["W", "1a", 0.4686, 0.5105, 0.9917], ["W", "1a", 0.5409, 0.0359, 0.4859], ["N", "1a", 0.0641, 0.0992, 0.4343], ["N", "1a", 0.505, 0.3424, 0.1423], ["N", "1a", 0.5158, 0.8004, 0.1824], ["N", "1a", 0.5461, 0.8783, 0.6452], ["N", "1a", 0.6443, 0.3697, 0.6987], ["N", "1a", 0.942, 0.4842, 0.8613]], "relaxed_in": "r²SCAN", "starting_structure": "a calculated one from the Alexandria database"}, "values": {"refractive_index_at_long_wavelengths": 2.67, "electronic_permittivity": 7.15, "refractive_index_at_589_nm": 3.07, "refractive_index_at_589_nm_by_polarisation": {"at 33° from c": 2.69, "at 27° from a": 3.12, "at 59° from c": 3.37}, "birefringence_at_long_wavelengths": 0.25, "birefringence_at_589_nm": 0.677, "abbe_number": null, "onset_of_direct_absorption_at_1_per_μm_eV": 2.18, "onset_above_band_gap_eV": 0.41, "onset_of_direct_absorption_at_10_per_μm_eV": 2.36, "direct_absorption_at_589_nm_per_μm": 0, "efficiency_of_an_ideal_solar_cell_0.5_μm_thick_by_direct_absorption_percent": 14.6}, "ground_state": {"method": "r²SCAN", "program": "dft", "energy_above_hull_meV_per_atom": 45, "magnetic_order": "none"}, "notes_on_the_results": {"notes": ["Every transition is moved up by 0.65 eV, which makes the least direct gap 2.17 eV, as in HSE06. The band gap in HSE06 is 1.77 eV, and without phonons nothing is absorbed between the two.", "The transition across r²SCAN's least direct gap, at Γ, is weak: its Kane energy 2|p|²/m is 0.30 eV, as a mean over polarisations. No transition at that point up to 3.0 eV higher has a mean Kane energy of 1 eV.", "Some polarisation reaches 1 per μm at 2.17 eV, and at 2.66 eV all of them do, a spread of 0.49 eV. The first polarisation lies at 47° from c and the last at 35° from c, 81° apart.", "Up to 9 eV, the mean ε₂, smoothed by 0.1 eV, has 5 peaks, of which the lowest in energy and the most prominent are 3.2 at 2.5 eV, 6.2 at 3.8 eV, 7.1 at 6.0 eV and 7.3 at 6.8 eV.", "The mean index doesn't rise from 656 nm to 486, where it is 2.92 and 2.87, so it has no Abbe number.", "Sunlight (AM1.5G) offers 20.5 mA/cm² above the band gap of 1.77 eV, of which a film 500 nm thick on a mirror, with no reflection at its front, absorbs 10.9 by direct transitions. With only the radiative loss of a perfect absorber with that gap, a film's efficiency would be 14.6%. With so indirect a gap a real film also absorbs with a phonon's help, as silicon does, and could be far more efficient.", "The remaining notes are on the crystal's structure and ground state.", "Another structure of this formula, one from the Materials Project in space group P2_1/c, lies 8 meV per atom below the crystal."]}, "run_times": {"this_property": ["HSE06 single point with band energies (10 atoms, 112 k-points, bands at 4 k-points): 27 s on 16 vCPUs (AMD EPYC).", "r²SCAN single point with independent-particle optics (10 atoms, 112 k-points, 56-point k-mesh for the optics, 92 bands, k·p interpolation between the k-points): 33 s on 4 vCPUs (AMD EPYC).", "r²SCAN single point with independent-particle optics (10 atoms, 112 k-points, 1 k-point for the optics, 36 empty bands): 18 s on 4 vCPUs (AMD EPYC).", "Together these used 11 vCPU-minutes."]}}